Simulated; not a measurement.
{"formula": "NpCl4", "space_group": "I4_1/amd", "property": "phonon spectrum", "method": {"name": "harmonic phonons by finite displacements in r²SCAN+rVV10", "program": "Our DFT code for the forces and phonopy 4.13 for the interpolation, with our own scripts for the force constants and sums", "known_error": "In our tests of r²SCAN, 11 of 136 crystals with a measured structure had an imaginary mode, and in 7 crystals whose lowest mode was at 20i to 73i cm⁻¹, VASP's lay within 9 cm⁻¹ of it."}, "notes": ["The force constants are from frozen waves at 6 distinct wavevectors, on a superlattice that is at least 13 Å across.", "Its magnetic state has less symmetry than its space group, as has any distortion that comes with it, which can split modes, and where it makes two kinds of one named point, the softer is listed.", "The LO–TO splitting is from Born charges and ε∞ found by perturbation theory in our DFT code with PBEsol+U, on the crystal as relaxed in PBEsol+U, with a U of 4 eV on Np, so the longitudinal modes and the highest frequency are less sure than the rest.", "The zone's boundary is listed only where a wave doubles the cell.", "The dispersion's lines are in the reciprocal axes of the conventional cell, and run from Γ up to the wave that doubles the primitive cell. A point with * is interpolated, which is least sure for the lowest branches, and can make a real mode imaginary. At ζ = 0 the longitudinal modes have their shift for that direction. The moments make some equivalent directions unlike. Each line is only one of those, and its indices don't say which.", "A negative frequency is an imaginary one.", "Wavevectors q are in the reciprocal axes of the conventional cell.", "The vibrations are calculated without spin–orbit coupling, which can shift them with such heavy atoms.", "We haven't tested the vibrations of any compound of Np, Pu, Am or Cm against measurement.", "The remaining notes are on the crystal's structure and ground state.", "A partly filled 5f shell has several states in r²SCAN, and a calculation can end in one that is up to 0.1 eV per atom above the lowest, with another gap and another ranking of the magnetic orders.", "The ground state's moments on neptunium are the spins alone, without the orbital moments that spin–orbit coupling brings. The real moments on neptunium, and their order, may be quite different, or they may vanish.", "r²SCAN puts the filled 5f levels of neptunium too high and the empty ones too low, so the real gap may be much wider than r²SCAN's, as it was by 1.5 to 2 eV in our tests of three dioxides.", "r²SCAN+rVV10 can choose the wrong magnetic order, or give one to a crystal that really has none."], "caution": "Some of these results are doubtful; see the notes after them.", "values": {"has_imaginary_modes": true, "most_imaginary_frequency_cm-1": -199, "most_imaginary_at": "q = (0, 0, 1)", "highest_frequency_cm-1": 319, "optical_frequencies_at_gamma_cm-1": [-10, 19, 45, 51, 54, 70, 78, 95, 97, 100, 122, 146, 146, 154, 172, 177, 195, 195, 215, 217, 225, 259, 262, 263, 276, 303, 319], "frequencies_at_zone_boundary_cm-1": {"q = (0, 0, 1)": [-199, 39, 53, 55, 56, 64, 69, 72, 75, 87, 93, 94, 112, 118, 120, 139, 179, 179, 181, 191, 203, 204, 205, 222, 264, 265, 289, 289, 304, 304], "q = (1/2, 0, 1/2)": [-120, -26, 32, 44, 54, 54, 64, 76, 77, 93, 93, 96, 103, 116, 147, 153, 169, 172, 175, 183, 196, 211, 211, 245, 259, 264, 280, 294, 299, 306], "q = (1/2, 1/2, 0)": [18, 38, 40, 52, 61, 61, 66, 75, 86, 88, 92, 93, 118, 126, 144, 150, 170, 176, 182, 184, 191, 193, 233, 234, 272, 274, 276, 276, 309, 311]}, "dispersion_cm-1": {"(ζ, 0, 0)": {"ζ = 0": [-10, 0, 0, 0, 19, 45, 54, 70, 78, 95, 97, 100, 107, 122, 146, 154, 158, 172, 177, 195, 195, 215, 225, 259, 262, 263, 276, 280, 303, 319], "ζ = 1/2*": [-98, 32, 37, 43, 51, 61, 66, 80, 83, 87, 97, 97, 119, 127, 137, 147, 171, 181, 182, 187, 192, 210, 223, 238, 259, 264, 280, 292, 310, 310], "ζ = 1": [-199, 39, 53, 55, 56, 64, 69, 72, 75, 87, 93, 94, 112, 118, 120, 139, 179, 179, 181, 191, 203, 204, 205, 222, 264, 265, 289, 289, 304, 304]}, "(ζ, ζ, 0)": {"ζ = 0": [-10, 0, 0, 0, 19, 45, 54, 70, 74, 78, 95, 100, 114, 122, 146, 150, 161, 172, 177, 195, 195, 215, 220, 259, 262, 263, 276, 288, 303, 319], "ζ = 1/8*": [-15, 12, 21, 26, 30, 47, 54, 67, 72, 83, 95, 100, 114, 123, 145, 150, 161, 174, 178, 193, 195, 212, 222, 253, 264, 267, 276, 286, 303, 318], "ζ = 1/4*": [-9, 22, 35, 38, 52, 53, 57, 65, 74, 86, 95, 100, 115, 124, 144, 150, 163, 177, 181, 190, 192, 205, 225, 246, 266, 272, 276, 282, 305, 317], "ζ = 1/2": [18, 38, 40, 52, 61, 61, 66, 75, 86, 88, 92, 93, 118, 126, 144, 150, 170, 176, 182, 184, 191, 193, 233, 234, 272, 274, 276, 276, 309, 311]}, "(0, 0, ζ)": {"ζ = 0": [-10, 0, 0, 0, 19, 45, 51, 54, 70, 78, 95, 98, 100, 122, 146, 148, 172, 177, 195, 195, 205, 215, 217, 225, 259, 262, 263, 276, 303, 319], "ζ = 1/2*": [-124, -26, 18, 28, 52, 53, 64, 72, 77, 82, 86, 100, 111, 115, 143, 151, 171, 174, 180, 193, 202, 212, 213, 223, 262, 263, 271, 288, 296, 316], "ζ = 1": [-199, 39, 53, 55, 56, 64, 69, 72, 75, 87, 93, 94, 112, 118, 120, 139, 179, 179, 181, 191, 203, 204, 205, 222, 264, 265, 289, 289, 304, 304]}}, "density_of_states": {"bin_width_cm-1": 20, "percent_of_modes": [1, 4, 10, 10, 10, 7, 3, 5, 9, 8, 4, 4, 2, 8, 6, 5], "percent_imaginary": 3.7}, "mean_frequency_cm-1": null, "zero_point_energy_meV_per_atom": null, "vibrational_entropy_J_per_K_mol_atoms": null, "isochoric_heat_capacity_J_per_K_mol_atoms": null}, "structure": {"origin_choice": 2, "cell": {"a": 8.283, "c": 7.454}, "sites": [["Np", "4a", 0, 0.75, 0.125], ["Cl", "16h", 0, 0.0622, 0.1974]], "relaxed_in": "r²SCAN+rVV10", "starting_structure": "a measured one from the Crystallography Open Database"}, "ground_state": {"method": "r²SCAN+rVV10", "program": "our DFT code", "energy_above_hull_meV_per_atom": 0, "magnetic_order": "ferromagnetic", "kind_of_order_is_decided_in_this_method": false}, "notes_on_the_results": {"notes": ["There are imaginary modes at 5 of the 6 wavevectors that were calculated. The lowest calculated mode is 199i cm⁻¹ at the zone-boundary point q = (0, 0, 1). It has 81% of its kinetic energy on Cl and 19% on Np, and moves the atoms mostly perpendicular to c. Cl moves furthest. So the crystal would distort at 0 K, unless zero-point motion prevents it. Heat can make such a structure stable, which harmonic phonons can't show.", "The optical frequencies at Γ are without the shift of the longitudinal modes, which takes none above the highest.", "The sums over the modes don't count as values, since they need every mode to be real. With every imaginary mode, which is 3.7% of all, taken as a real one of the same size, the sums over the zone give a mean frequency of 153 cm⁻¹, a zero-point energy of 28.5 meV per atom, and at 298 K an entropy of 38.3 and a heat capacity of 23.5 J/(K·mol of atoms).", "In a magnet with a gap, an imaginary mode of over half the spectrum's highest frequency may mean that the electrons' calculated state is itself unstable, or nearly so, to another order of charges or orbitals. Its size may then be far off, and it needn't show that the real crystal distorts.", "The forces are those of its calculated ferromagnetic order at 0 K.", "The remaining notes are on the crystal's structure and ground state.", "A distortion to a lower symmetry strains the crystal by up to 0.3% and shifts atoms by up to 0.07 Å, which is averaged out in the structure that is given."]}, "run_times": {"this_property": ["Our DFT code, r²SCAN+rVV10 single point, 78 runs (spin-polarised): from 2.4 min (10 atoms, 128 k-points) to 32 min (20 atoms, 64 k-points) on 16 vCPUs (AMD EPYC), summing to 18 h.", "Our DFT code, PBEsol+U single point, 5 runs (spin-polarised): from 26 s (20 atoms, 16 k-points, light settings) to 83 s (20 atoms, 18 k-points) on 4 vCPUs (AMD EPYC), summing to 4.1 min.", "Our DFT code, PBEsol+U single point, 2 runs (20 atoms, spin-polarised): 31 s (96 k-points) and 70 s (18 k-points) on 16 vCPUs (AMD EPYC).", "Our DFT code, PBEsol+U search for the lowest filling of the orbitals, 2 runs (20 atoms, 9 k-points, spin-polarised, light settings): 19 s to 2.9 min each on 4 vCPUs (AMD EPYC).", "Our DFT code, PBEsol+U relaxation (20 atoms, 18 k-points, spin-polarised, 5 steps): 61 s on 16 vCPUs (AMD EPYC).", "Our DFT code, PBEsol+U single point with band energies, 2 runs (10 atoms, 180 k-points, spin-polarised): 17 s (bands at 12 k-points) and 21 s (bands at 69 k-points) on 16 vCPUs (AMD EPYC).", "Our DFT code, PBEsol+U DFPT permittivity and Born charges with their ground state (10 atoms, 4×4×4 k-mesh, 4×4×4 k-mesh for the field's response in a reduced basis, 8×8×8 k-mesh for the sum of the electric susceptibility, spin-polarised): 1.8 min on 16 vCPUs (AMD EPYC).", "phonopy, phonon spectrum and thermal properties from given force constants (10 atoms): 4 s on 4 vCPUs (AMD EPYC).", "phonopy, phonon density of states from given force constants (10 atoms): 2 s on 4 vCPUs (AMD EPYC).", "phonopy, phonon dispersion from given force constants (10 atoms): 1 s on 4 vCPUs (AMD EPYC).", "Together these used 285 vCPU-hours."]}}